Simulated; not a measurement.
{"formula": "ScIrO4", "space_group": "P2_1/c", "property": "magnetic ordering temperature, exchange couplings and magnons", "method": {"name": "r²SCAN linear response, with a classical Monte Carlo", "program": "The DFT code and UppASD 6.0.2"}, "notes": ["The spins are turned slightly, with all the electrons free to relax, and the energy is mapped on E = −Σ J e·e over pairs of unit vectors, so a positive J favours parallel spins.", "The Curie–Weiss temperature is much rougher than an ordering temperature, and can have the wrong sign where couplings compete.", "A coupling's neighbours are the number of such pairs that an atom of its first site has, on average.", "With the same couplings, quantum spins S would have mean-field and Curie–Weiss temperatures (S + 1)/S times as large as these classical ones.", "An element's sites are numbered as they come in the structure.", "The values leave out spin–orbit coupling.", "The remaining notes are on the crystal's structure and ground state.", "The magnetic orders were compared without spin–orbit coupling, which is strong on Ir, and can change which is lowest.", "r²SCAN can choose the wrong magnetic order, or give one to a crystal that really has none."], "caution": "Some of these results are doubtful; see the notes after them.", "values": {"neel_temperature_K": 304, "mean_field_temperature_K": 565, "curie_weiss_temperature_K": 228, "model_keeps_the_order": true, "magnon_bandwidth_meV": 317, "fastest_magnon_speed_km_per_s": 35, "slowest_magnon_speed_km_per_s": 17, "mean_spins_with_what_they_induce_μB": {"Ir": 1.68}, "chief_couplings": [{"pair": "Ir–Ir", "distance_Å": 3.55, "neighbours": 2, "spins": "parallel", "J_meV": 52.0}, {"pair": "Ir–Ir", "distance_Å": 3.59, "neighbours": 2, "spins": "opposed", "J_meV": -27.2}, {"pair": "Ir–Ir", "distance_Å": 4.76, "neighbours": 1, "spins": "opposed", "J_meV": 6.1}, {"pair": "Ir–Ir", "distance_Å": 5.15, "neighbours": 2, "spins": "parallel", "J_meV": -2.3}, {"pair": "Ir–Ir", "distance_Å": 5.26, "neighbours": 1, "spins": "opposed", "J_meV": 4.7}, {"pair": "Ir–Ir", "distance_Å": 5.33, "neighbours": 1, "spins": "opposed", "J_meV": 4.2}, {"pair": "Ir–Ir", "distance_Å": 5.77, "neighbours": 1, "spins": "opposed", "J_meV": -3.5}, {"pair": "Ir–Ir", "distance_Å": 7.18, "neighbours": 2, "spins": "parallel", "J_meV": 4.3}]}, "structure": {"cell": {"a": 7.371, "b": 5.149, "c": 7.178, "beta": 100.23}, "sites": [["Sc", "4e", 0.1594, 0.241, 0.3579], ["Ir", "4e", 0.333, 0.7429, 0.1952], ["O", "4e", 0.0955, 0.5667, 0.1904], ["O", "4e", 0.2016, 0.0573, 0.1035], ["O", "4e", 0.3247, 0.5992, 0.9417], ["O", "4e", 0.4339, 0.0918, 0.8088]], "relaxed_in": "r²SCAN", "starting_structure": "a calculated one from the Alexandria database"}, "ground_state": {"method": "r²SCAN", "program": "dft", "energy_above_hull_meV_per_atom": 29, "magnetic_order": "antiferromagnetic"}, "notes_on_the_results": {"notes": ["In this calculation it is an insulator, with a gap of 0.31 eV. That is judged on a k-mesh, between whose points so narrow a gap may close. The moments on O2 (0.13 μB) and O4 (0.32 μB) count as induced, and not as spins. Induced moments are by Hirshfeld's partitioning.", "All of one atom's couplings add up to: Ir +146 meV. In such a sum each counts as positive where it favours this order. The model fades them out between 7 and 14 Å, and each sum is of the faded ones, though the chief couplings are given whole. In the model, parallel spins lie 44 meV per spin above this order, with the structure held.", "In the model this order is stable against every small turn, so no spiral, canting or other order lies lower.", "The magnons are from linear spin-wave theory without anisotropy. The highest magnons lie above this calculation's gap of about 0.31 eV, though the theory assumes that they lie far below the electrons' own excitations. So their bandwidth may be far too high.", "The response is on a k-mesh of 147 points, with a smearing of 0.05 eV.", "Moments on 4d and 5d elements, here Ir, often shrink when they're turned far, which this model leaves out.", "The remaining notes are on the crystal's structure and ground state.", "The gap with spin–orbit coupling isn't given, since it didn't pass our checks.", "Without a U, the gap in r²SCAN of a compound with moments on an open d shell can be several times too narrow.", "By the formula's charges, its Ir has four 5d electrons, and in an octahedron spin–orbit coupling usually leaves such an ion with no moment (J = 0). So the real crystal may well have no moments on Ir, and no order of them. In our tests K₂OsBr₆ and Ba₂YIrO₆ kept their moments even with the coupling, though both are really non-magnetic (Warzanowski et al., doi:10.1103/PhysRevB.108.125120, 2023; and Hammerath et al., arXiv:1707.06027, 2017)."]}, "run_times": {"this_property": ["r²SCAN single point (24 atoms, 54 k-points, spin-polarised, light settings): 20 s on 16 vCPUs (AMD EPYC).", "r²SCAN single point with exchange couplings (24 atoms, 147 k-points, spin-polarised): 7.3 min on 16 vCPUs (Intel Xeon).", "UppASD, classical Heisenberg Monte Carlo temperature scan with the model's ground state and spin waves (4 spins and 346 couplings per cell, supercells of some thousands of spins): 3.1 min on 2 vCPUs (AMD EPYC).", "Together these used 2.1 vCPU-hours."]}}